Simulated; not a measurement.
{"formula": "YNbAsO", "space_group": "P4/nmm", "property": "magnetic ground state among collinear orders", "method": {"name": "r²SCAN", "program": "dft", "known_error": "On metals with no moment on V to Ni or in an f shell in our tests, it told rightly whether a magnet has a net moment or is an antiferromagnet in 4 of 7, gave moments to 7 of 18 that have no magnetic order, and made weak magnets' moments several times too large. Its competing phases and elements may have used any of our builds. Put on one zero, their energies agreed within 0.13 meV per atom in nine of ten, but about one magnetic run in fifty ended in another state."}, "notes": ["The moments are spins alone, and a site's is that within a sphere whose radius is about 0.4 of its atom's shortest bond."], "caution": "Some of these results are doubtful; see the notes after them.", "values": {"magnetic_order": "antiferromagnetic", "kind_of_order_is_decided_in_this_method": false, "net_moment_μB_per_formula_unit": 0.0, "site_moments_μB": {"Nb": [0.09, -0.09]}, "list_of_orders": [{"order": "the ground state's order (spins opposed in all of the Nb–Nb pairs at 9.08 Å)", "energy_meV_per_magnetic_atom": -9.3}, {"order": "parallel spins", "energy_meV_per_magnetic_atom": -7.8}, {"order": "no moments", "energy_meV_per_magnetic_atom": 0}]}, "structure": {"origin_choice": 2, "cell": {"a": 3.951, "c": 9.05}, "sites": [["Y", "2c", 0.25, 0.25, 0.3806], ["Nb", "2a", 0.75, 0.25, 0], ["As", "2c", 0.25, 0.25, 0.8025], ["O", "2b", 0.75, 0.25, 0.5]], "relaxed_in": "r²SCAN", "starting_structure": "a calculated one from the Open Quantum Materials Database"}, "ground_state": {"method": "r²SCAN", "program": "dft", "energy_above_hull_meV_per_atom": 93}, "notes_on_the_results": {"notes": ["By their coarse meshes of k-points, the list's energies can be several meV off.", "The magnetic order is undecided, since the lowest states are too close to rank with confidence. The values are for one of them. Spins are parallel out to 8.84 Å, and opposed in all of the Nb–Nb pairs at 9.05 Å and in all at 9.47 Å. The spins form alternating (001) layers, 9.0 Å apart. Only some starts reach its moments, and DFT often gives such a metal moments that the real one lacks, so this one's may not be real.", "This is the lowest state found from 11 collinear starts. The list's distances and energies, per Nb, are from rougher runs with fewer k-points, on the structure relaxed from parallel spins. With the two compared states relaxed and with the full k-points, this state lies 1.6 meV per Nb below parallel spins. The list leaves out further states, from −1.6 up."]}}